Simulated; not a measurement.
{"formula": "CaAl12O19", "space_group": "P6_3/mmc", "property": "core-level shift in X-ray photoemission", "of": {"line": "Ca 2p", "reference": "calcium, in space group 225"}, "method": {"name": "r²SCAN without spin–orbit coupling, with a core electron taken out of one atom in a supercell of 192 atoms, and the valence electrons relaxed (ΔSCF). Our own script subtracts the reference crystal's result", "program": "VASP 6.6.1, with our DFT code and pydefect 0.10.1 for a charged supercell's images", "known_error": "In our tests on 16 lines of oxides with a gap, 11 shifts were 0.4 to 1.5 eV above the measured ones, by 1.1 on average, and the others, which were Ti's and those of the narrow-gap Bi₂O₂Se, were up to 0.8 below them."}, "notes": ["The hole leaves the supercell charged. The screening part includes a correction of +0.36 eV for its periodic images, with the electrons' permittivity of 3.1 that our DFT code gives in r²SCAN.", "Counted from the valence band's top, as the known error's measurements of such crystals are too, a shift tells as much of that top as of the atom's charge. Counted from the Fermi level, as most spectra are, the line would lie higher by up to that top's real distance from the conduction band. The top is r²SCAN's, whose error differs between kinds of state, so a small shift between two crystals with unlike tops may be the functional's.", "A positive shift is a higher binding energy than the reference's. The initial-state part is from the level's depth in the ground state, and the screening part is positive where the hole is screened less well than in the reference. Satellites, vibrations and surfaces are left out.", "The level's depth is from the crystal's own cell, and the screening part from two runs of the supercell with the same settings, with the hole and without. There the hole's atom is a species of its own, and the others may have softer PAW files.", "The reference was calculated at its measured structure.", "The remaining notes are on the crystal's structure and ground state.", "The gap in r²SCAN is typically 20 to 30% too narrow, by our tests."], "values": {"binding_energy_from_the_valence_band_top_eV": 345.42, "binding_energy_shift_eV": -0.78, "initial_state_part_eV": -3.42, "screening_part_eV": 2.64, "counted_from": "the valence band's top", "reference_counted_from": "the Fermi level"}, "structure": {"cell": {"a": 5.562, "c": 21.818}, "sites": [["Ca", "2c", "1/3", "2/3", 0.25], ["Al", "2a", 0, 0, 0], ["Al", "2b", 0, 0, 0.25], ["Al", "4f", "1/3", "2/3", 0.5283], ["Al", "4f", "1/3", "2/3", 0.6912], ["Al", "12k", 0.1683, 0.3366, 0.1095], ["O", "4e", 0, 0, 0.1502], ["O", "4f", "1/3", "2/3", 0.0546], ["O", "6h", 0.8184, 0.6368, 0.25], ["O", "12k", 0.155, 0.31, 0.5523], ["O", "12k", 0.4966, 0.9932, 0.1494]], "relaxed_in": "r²SCAN", "starting_structure": "a calculated one from the Materials Project"}, "ground_state": {"method": "r²SCAN", "program": "our DFT code", "energy_above_hull_meV_per_atom": 2, "magnetic_order": "none"}, "run_times": {"this_property": ["Our DFT code, r²SCAN DFPT permittivity and Born charges with their ground state (64 atoms, 32 k-points, 32-point k-mesh for the field's response in a reduced basis): 9.4 min on 16 vCPUs (Intel Xeon).", "pydefect, image-charge correction: 2 s on 4 vCPUs (AMD EPYC).", "Its runs, timed or not, include those on its reference."]}}